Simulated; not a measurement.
{"material": "amorphous SiO₂/largely crystalline HfO₂ with an oxide layer of 75% La and 25% Zr", "family": "dipole layers between amorphous silica and largely crystalline hafnia", "design": {"dopant": "La", "codopant": "Zr", "share": 25}, "added_cations_1e14_per_cm2": {"La": 5.44, "Zr": 1.81}, "method": "Learned potentials made this structure. NEP89 quenched the two films, and PET-MAD relaxed them, and then, with every mass set to 25 u, melted the middle of the stack at 5000 K, held it at 3200 K for 4.5 ps, cooled it to 1400 K in 9 ps and then to 100 K, and relaxed it. r²SCAN at 500 eV (PAW, Γ point, dipole correction) then relaxed it for up to 12 steps, towards 0.12 eV/Å. Atoms tagged 0 stayed where the potentials put them, and those tagged 2 moved as one body. The undoped stacks' and crystalline oxides' values were calculated beforehand in the DFT code, with the same PAW files. A threshold shift is the vacuum step of a blank, which is the same stack with a layer of HfO₂, less this stack's.", "check_against_measurements": "This method missed its check: for six elements, differences between mean shifts were 0.32 V off, where 0.25 was allowed and predicting no change gives 0.44. That supports a large change's direction, and not its size. The other quantities are unchecked. No measured shift was compared for Zr.", "limits": "There is no silicon channel, gate metal or fixed charge, and the layer was put at the interface by hand. The potentials have no explicit long-range electrostatics. PET-MAD's energies favour large dipoles more than r²SCAN's do, so it probably exaggerates differences between layers. The slab's free faces can set its gap. The melt's height is fixed by an assumed volume for each oxide, which the added thickness mostly repeats.", "note": "This is one small glass. Its step scatters from glass to glass by 0.6 to 1.2 V, depending on the layer, so only the mean of many is a prediction. A state's shares are as the DFT code divides it among the atoms, and another division would give other shares.", "zero_of_the_shifts": "The blank only adds HfO₂ to HfO₂, which should shift nothing, yet its vacuum step lies 0.26 ± 0.05 V from that of the stack with no layer, for an unknown cause. So the zero of these shifts is unsure by about that much, and those from the blank were mostly more negative than the measured ones.", "threshold_shift_of_all_cells_V": {"mean": -0.582, "standard_error": 0.071, "cells": 128, "mean_from_the_stack_with_no_layer": -0.317}, "r2SCAN": {"vacuum_step_hafnia_less_silica_eV": -0.999, "slab_gap_eV": 4.054, "highest_filled_state_shares": {"O": 0.93, "Si": 0.0, "Hf": 0.04, "La": 0.03, "Zr": 0.0}, "lowest_empty_state_shares": {"O": 0.4, "Si": 0.0, "Hf": 0.59, "La": 0.02, "Zr": 0.0}, "threshold_shift_V": -0.929, "largest_force_left_eV_per_angstrom": 0.642, "dopants": {"La": {"effective_coordination_number": 5.55, "oxygen_bond_angstrom": 2.44, "share_of_its_oxygens_on_Si": 0.47, "share_of_its_oxygens_on_Hf": 0.7}, "Zr": {"effective_coordination_number": 5.3, "oxygen_bond_angstrom": 2.069, "share_of_its_oxygens_on_Si": 0.3, "share_of_its_oxygens_on_Hf": 0.6}}, "Si_O_Si_bridges": 41, "oxygens_on_one_Si": 14, "O_O_bonds": 0}, "structure_from_the_learned_potentials": {"cell_angstrom": [10.5, 10.5, 29.0], "elements": "O O O O Si O O Si Si Si O O Si O O O O Si Si O O O O O Si Si O Si O O O O O Si Si Si O Si Si Si Si O O O O O O Si O O O O O O O O O O Si Si Si O O Si O O Si O O O Si O O O O O Hf O O Hf O O O O Hf O O O O O O O Hf O Hf O Hf O O Hf O O Hf Hf Hf Hf O Hf Hf O O Hf O O Hf O O O O O O Hf Hf O Hf O O O O O Hf Hf Hf O O Hf O Hf O O Hf O O O O La O Zr O O La La O La O O O Zr O O O La O La O", "tags": "101101000001100010010001011001010111111110001101100101011110111010010001211112222122122111112211122211121112211212122121211121121212222212211222111111111111111111111", "positions_angstrom": [[9.432, 10.231, 13.106], [8.428, 9.501, 7.201], [1.261, 2.566, 9.371], [9.804, 4.885, 13.034], [6.46, 1.243, 5.725], [0.083, 3.836, 15.548], [7.334, 5.438, 5.442], [0.918, 10.482, 6.239], [5.293, 10.36, 7.97], [8.407, 6.592, 5.9], [3.147, 2.494, 5.808], [1.447, 3.68, 11.847], [5.964, 9.01, 10.403], [2.041, 4.934, 5.778], [6.105, 4.55, 7.692], [6.341, 0.931, 7.317], [5.298, 10.249, 9.578], [0.314, 2.493, 8.052], [7.405, 8.448, 7.897], [2.281, 9.901, 9.732], [0.814, 1.424, 6.962], [8.409, 8.034, 5.07], [5.873, 8.886, 7.508], [4.94, 5.217, 9.88], [0.693, 5.272, 6.646], [4.874, 9.659, 13.005], [7.635, 3.536, 10.117], [3.574, 0.929, 5.853], [9.287, 2.164, 8.445], [5.191, 2.688, 9.432], [3.861, 0.274, 7.329], [6.243, 9.462, 11.966], [2.281, 0.068, 5.341], [0.848, 9.489, 9.059], [9.654, 9.699, 14.637], [0.652, 5.097, 12.158], [2.35, 7.678, 15.564], [1.206, 6.489, 9.472], [8.674, 2.262, 9.94], [9.415, 4.029, 14.4], [2.266, 10.144, 11.365], [7.872, 6.982, 7.392], [10.147, 10.115, 5.29], [5.003, 0.852, 5.055], [7.467, 1.213, 10.404], [0.319, 5.703, 10.634], [0.218, 3.897, 7.311], [6.384, 2.522, 10.528], [3.77, 10.165, 11.943], [9.927, 5.966, 5.875], [1.153, 6.205, 7.874], [8.293, 4.762, 15.361], [7.592, 0.254, 5.064], [1.757, 1.183, 11.623], [3.555, 4.084, 7.819], [8.978, 2.58, 13.928], [4.103, 5.87, 12.196], [4.964, 7.757, 10.468], [0.946, 2.387, 10.966], [6.264, 4.364, 6.06], [4.166, 6.367, 10.691], [10.164, 10.228, 9.841], [0.503, 7.941, 9.537], [4.898, 4.13, 8.732], [9.83, 2.324, 11.067], [6.743, 2.852, 5.61], [3.355, 4.049, 6.193], [2.722, 6.522, 9.969], [0.94, 9.397, 7.443], [4.732, 4.597, 5.504], [8.635, 9.6, 5.592], [7.359, 8.554, 9.584], [4.48, 9.589, 22.13], [1.862, 8.663, 17.876], [8.814, 1.126, 20.191], [3.482, 4.406, 20.246], [2.214, 9.534, 19.704], [7.249, 0.842, 23.889], [1.952, 9.587, 21.924], [0.709, 2.589, 23.512], [7.249, 7.845, 23.901], [7.362, 9.699, 18.955], [7.249, 4.338, 23.896], [4.806, 4.343, 23.938], [7.281, 9.371, 16.908], [4.806, 7.837, 23.941], [4.485, 2.591, 22.125], [8.613, 7.771, 20.331], [7.595, 3.289, 17.72], [8.297, 4.316, 20.298], [2.138, 2.427, 18.682], [6.295, 0.511, 16.824], [5.954, 2.59, 23.518], [9.728, 9.588, 22.132], [3.972, 2.552, 19.43], [9.952, 8.091, 14.722], [7.505, 2.581, 19.562], [4.807, 0.841, 23.941], [7.2, 6.098, 21.94], [5.953, 9.589, 23.522], [5.844, 2.566, 12.016], [3.047, 2.309, 15.018], [0.487, 7.968, 16.502], [0.704, 6.09, 23.514], [0.47, 2.441, 19.812], [4.749, 1.403, 15.959], [9.404, 8.936, 17.582], [3.366, 7.839, 22.409], [5.949, 6.09, 23.522], [3.8, 6.519, 17.901], [3.355, 0.754, 20.347], [8.613, 7.841, 22.423], [10.115, 2.843, 18.076], [7.199, 9.591, 21.936], [7.506, 6.166, 19.734], [4.483, 6.091, 22.122], [10.062, 4.343, 23.943], [8.146, 10.002, 15.198], [2.002, 7.842, 23.888], [5.241, 0.306, 14.059], [9.729, 6.093, 22.128], [4.451, 6.213, 19.675], [5.726, 9.767, 20.007], [5.904, 4.89, 19.236], [3.369, 4.34, 22.406], [5.782, 8.154, 16.579], [0.451, 4.301, 20.266], [1.956, 2.592, 21.924], [5.926, 7.579, 19.968], [2.003, 4.336, 23.881], [9.306, 4.521, 17.156], [3.371, 0.84, 22.407], [8.617, 4.341, 22.421], [10.062, 0.841, 23.941], [9.732, 2.593, 22.129], [0.708, 9.587, 23.513], [3.146, 7.716, 20.371], [8.62, 0.84, 22.418], [2.002, 0.837, 23.877], [0.633, 0.304, 19.422], [9.476, 9.503, 19.515], [1.953, 6.096, 21.928], [10.06, 7.838, 23.945], [7.205, 2.595, 21.934], [3.397, 10.455, 16.395], [9.719, 8.665, 11.552], [1.582, 6.051, 13.019], [3.788, 8.538, 16.9], [4.253, 9.43, 18.78], [0.538, 8.343, 20.036], [1.198, 6.197, 19.583], [7.392, 1.222, 13.462], [1.363, 9.031, 12.067], [4.059, 3.466, 13.381], [4.19, 5.317, 14.862], [0.318, 10.31, 15.579], [8.012, 5.971, 17.848], [3.23, 6.744, 13.96], [4.478, 8.29, 13.702], [0.172, 6.156, 17.315], [4.594, 2.762, 17.548], [1.303, 1.771, 16.375], [5.777, 2.879, 14.916], [5.928, 4.677, 16.607], [5.827, 1.436, 19.787]]}, "structure_after_r2SCAN": {"cell_angstrom": [10.5, 10.5, 29.0], "elements": "O O O O Si O O Si Si Si O O Si O O O O Si Si O O O O O Si Si O Si O O O O O Si Si Si O Si Si Si Si O O O O O O Si O O O O O O O O O O Si Si Si O O Si O O Si O O O Si O O O O O Hf O O Hf O O O O Hf O O O O O O O Hf O Hf O Hf O O Hf O O Hf Hf Hf Hf O Hf Hf O O Hf O O Hf O O O O O O Hf Hf O Hf O O O O O Hf Hf Hf O O Hf O Hf O O Hf O O O O La O Zr O O La La O La O O O Zr O O O La O La O", "tags": "101101000001100010010001011001010111111110001101100101011110111010010001211112222122122111112211122211121112211212122121211121121212222212211222111111111111111111111", "positions_angstrom": [[9.304, 10.564, 12.794], [8.428, 9.501, 7.201], [1.277, 2.519, 9.356], [9.756, 4.85, 12.87], [6.46, 1.243, 5.725], [0.213, 4.524, 15.488], [7.334, 5.438, 5.442], [0.918, 10.482, 6.239], [5.293, 10.36, 7.97], [8.407, 6.592, 5.9], [3.147, 2.494, 5.808], [1.486, 3.652, 11.782], [6.004, 9.076, 10.365], [2.041, 4.934, 5.778], [6.105, 4.55, 7.692], [6.341, 0.931, 7.317], [5.342, 10.32, 9.563], [0.314, 2.493, 8.052], [7.405, 8.448, 7.897], [2.263, 9.863, 9.721], [0.814, 1.424, 6.962], [8.409, 8.034, 5.07], [5.873, 8.886, 7.508], [4.833, 5.186, 9.921], [0.693, 5.272, 6.646], [4.913, 9.9, 12.935], [7.653, 3.62, 10.034], [3.574, 0.929, 5.853], [9.287, 2.164, 8.445], [5.196, 2.705, 9.44], [3.861, 0.274, 7.329], [6.216, 9.452, 11.936], [2.281, 0.068, 5.341], [0.824, 9.494, 9.054], [9.46, 9.998, 14.289], [0.645, 5.056, 12.056], [2.097, 8.045, 15.322], [1.186, 6.544, 9.439], [8.663, 2.315, 9.922], [9.565, 4.221, 14.381], [2.277, 10.121, 11.348], [7.872, 6.982, 7.392], [10.147, 10.115, 5.29], [5.003, 0.852, 5.055], [7.449, 1.307, 10.416], [0.348, 5.66, 10.543], [0.218, 3.897, 7.311], [6.416, 2.625, 10.519], [3.799, 10.284, 11.818], [9.927, 5.966, 5.875], [1.153, 6.205, 7.874], [8.243, 4.764, 15.188], [7.592, 0.254, 5.064], [1.636, 1.103, 11.628], [3.555, 4.084, 7.819], [9.579, 2.615, 14.221], [4.097, 6.277, 12.113], [5.03, 7.816, 10.198], [0.926, 2.347, 10.942], [6.264, 4.364, 6.06], [4.161, 6.52, 10.549], [10.177, 10.288, 9.816], [0.412, 7.957, 9.524], [4.898, 4.13, 8.732], [9.817, 2.43, 11.043], [6.743, 2.852, 5.61], [3.355, 4.049, 6.193], [2.712, 6.679, 9.867], [0.94, 9.397, 7.443], [4.732, 4.597, 5.504], [8.635, 9.6, 5.592], [7.415, 8.621, 9.573], [4.066, 10.064, 21.829], [1.563, 9.116, 17.579], [8.444, 1.585, 19.899], [3.074, 4.842, 19.945], [1.894, 10.001, 19.396], [6.835, 1.318, 23.589], [1.537, 10.063, 21.623], [0.295, 3.065, 23.211], [6.834, 8.32, 23.6], [7.027, 10.17, 18.65], [6.834, 4.813, 23.595], [4.391, 4.819, 23.637], [7.059, 9.808, 16.627], [4.391, 8.313, 23.64], [4.07, 3.067, 21.824], [8.25, 8.223, 20.029], [7.426, 3.69, 17.597], [7.856, 4.774, 20.08], [1.868, 2.822, 18.223], [6.264, 1.04, 16.367], [5.54, 3.065, 23.218], [9.313, 10.064, 21.832], [3.619, 2.978, 19.129], [9.713, 8.378, 14.292], [7.082, 2.994, 19.373], [4.393, 1.317, 23.64], [6.786, 6.573, 21.64], [5.538, 10.064, 23.221], [5.906, 2.849, 11.995], [2.963, 2.678, 14.644], [0.259, 8.41, 16.167], [0.289, 6.565, 23.214], [0.138, 2.776, 19.201], [4.527, 1.799, 15.712], [9.094, 9.345, 17.29], [2.952, 8.315, 22.109], [5.534, 6.566, 23.221], [3.388, 7.002, 17.701], [2.88, 1.264, 20.048], [8.199, 8.317, 22.122], [9.833, 2.817, 17.424], [6.784, 10.066, 21.636], [7.183, 6.594, 19.42], [4.068, 6.567, 21.821], [9.647, 4.819, 23.642], [7.982, 10.291, 14.886], [1.588, 8.318, 23.587], [5.267, 0.674, 13.846], [9.315, 6.568, 21.828], [4.11, 6.642, 19.428], [5.422, 10.138, 19.734], [5.549, 5.34, 18.924], [2.954, 4.816, 22.106], [5.554, 8.581, 16.46], [-0.265, 4.761, 19.058], [1.541, 3.068, 21.623], [5.588, 8.005, 19.674], [1.588, 4.812, 23.58], [9.244, 4.861, 17.104], [2.956, 1.315, 22.106], [8.202, 4.817, 22.121], [9.648, 1.316, 23.64], [9.317, 3.069, 21.828], [0.293, 10.063, 23.213], [2.822, 8.212, 20.082], [8.205, 1.316, 22.118], [1.588, 1.313, 23.577], [0.276, 0.713, 19.08], [9.135, 9.936, 19.206], [1.538, 6.572, 21.627], [9.646, 8.313, 23.644], [6.79, 3.071, 21.634], [3.215, 10.836, 16.087], [9.658, 8.763, 11.557], [1.594, 5.973, 12.934], [3.545, 8.927, 16.636], [3.918, 9.927, 18.511], [0.197, 8.806, 19.739], [0.912, 6.742, 19.182], [7.358, 1.88, 13.817], [1.472, 8.95, 12.087], [4.007, 3.939, 13.118], [4.048, 5.75, 14.719], [0.135, 10.482, 15.289], [7.77, 6.298, 17.572], [3.056, 7.122, 13.775], [4.378, 8.662, 13.803], [-0.132, 6.689, 17.05], [4.396, 3.122, 17.305], [1.043, 2.104, 15.844], [5.65, 3.31, 14.744], [5.838, 5.072, 16.389], [5.413, 1.821, 19.562]]}, "run_times": ["melt and quench of 2 cells with the learned potential PET-MAD, 64 runs (165 atoms): 2,070 to 5,464 s each on 4 vCPUs (AMD EPYC, Intel Xeon).", "r²SCAN relaxation, 128 runs (165 atoms): 116 to 907 s each on 16 vCPUs (AMD EPYC, Intel Xeon).", "HSE06 single point, 4 runs (165 atoms): 551 to 879 s each on 16 vCPUs (AMD EPYC, Intel Xeon)."]}